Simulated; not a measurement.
{"formula": "Cr2SnV3(PO4)6", "space_group": "P1", "property": "plasma frequency and Fermi velocity", "method": {"name": "r²SCAN+U (U = 1 eV on Cr and 1 eV on V)", "program": "The DFT code and BoltzTraP2 26.3.1", "known_error": "In our tests on 28 metals, its plasma frequencies missed the measured ones by 13% in the median and were mostly too high, most of all in the magnets Fe and FeSn, at 1.7 and 2.6 times the measured."}, "notes": ["BoltzTraP2 interpolated the bands from 666 irreducible k-points. The sums over the Fermi surface are at 300 K, without spin–orbit coupling. The plasma frequency is Drude's, unscreened. All electrons are taken to have one mean free path λ, which isn't calculated. Correlations that make electrons heavier are left out.", "These figures depend on the U, and this method can leave a real Mott insulator metallic.", "These are the figures of the magnetic order that is given, and can change much with that order.", "The remaining notes are on the crystal's structure and ground state.", "r²SCAN+U can choose the wrong magnetic order, or give one to a crystal that really has none.", "With a U, an order of the d orbitals can distort a crystal far more than it really does."], "caution": "Some of these results are doubtful; see the notes after them.", "values": {"plasma_frequency_eV": 0.2, "rms_fermi_velocity_1e5_m_per_s": 0.24, "resistivity_times_mean_free_path_1e-16_ohm_m2": 326, "lowest_plasma_frequency_eV": 0.1, "highest_plasma_frequency_eV": 0.3, "resistivity_times_mean_free_path_along_best_axis_1e-16_ohm_m2": 147, "resistivity_times_mean_free_path_along_worst_axis_1e-16_ohm_m2": 976, "spin_polarisation_of_current_percent": 100}, "structure": {"cell": {"a": 8.409, "b": 8.421, "c": 8.592, "alpha": 118.98, "beta": 91.31, "gamma": 118.79}, "sites": [["Cr", "1a", 0, 0, 0], ["Cr", "1a", 0.497, 0.0078, 0.5054], ["Sn", "1a", 0.8538, 0.2936, 0.1485], ["V", "1a", 0.1395, 0.7228, 0.8629], ["V", "1a", 0.3503, 0.291, 0.6468], ["V", "1a", 0.6432, 0.7251, 0.3622], ["P", "1a", 0.045, 0.8069, 0.2558], ["P", "1a", 0.2536, 0.5229, 0.4702], ["P", "1a", 0.4487, 0.2133, 0.9572], ["P", "1a", 0.5402, 0.7972, 0.0478], ["P", "1a", 0.7421, 0.4946, 0.5448], ["P", "1a", 0.9522, 0.2142, 0.7536], ["O", "1a", 0.0068, 0.5834, 0.1853], ["O", "1a", 0.058, 0.8468, 0.0974], ["O", "1a", 0.0963, 0.3396, 0.2704], ["O", "1a", 0.1032, 0.1804, 0.6834], ["O", "1a", 0.185, 0.6342, 0.6194], ["O", "1a", 0.245, 0.9742, 0.414], ["O", "1a", 0.2488, 0.0372, 0.9386], ["O", "1a", 0.3223, 0.4049, 0.5089], ["O", "1a", 0.3894, 0.8363, 0.0128], ["O", "1a", 0.4119, 0.7042, 0.4494], ["O", "1a", 0.4344, 0.175, 0.7591], ["O", "1a", 0.4993, 0.5795, 0.8951], ["O", "1a", 0.4998, 0.4341, 0.1148], ["O", "1a", 0.5578, 0.8391, 0.2479], ["O", "1a", 0.5829, 0.3116, 0.5616], ["O", "1a", 0.6011, 0.1707, 0.9854], ["O", "1a", 0.6769, 0.6096, 0.4981], ["O", "1a", 0.7463, 0.9741, 0.0676], ["O", "1a", 0.7503, 0.0443, 0.5969], ["O", "1a", 0.8059, 0.3725, 0.3919], ["O", "1a", 0.89, 0.8308, 0.3254], ["O", "1a", 0.9017, 0.6719, 0.7383], ["O", "1a", 0.9383, 0.1687, 0.9126], ["O", "1a", 0.9971, 0.439, 0.8283]], "relaxed_in": "r²SCAN+U (U = 1 eV on Cr and 1 eV on V)", "starting_structure": "a calculated one from the Materials Project"}, "ground_state": {"method": "r²SCAN+U", "program": "dft", "energy_above_hull_meV_per_atom": 67, "magnetic_order": "ferrimagnetic", "kind_of_order_is_decided_in_this_method": false}, "notes_on_the_results": {"notes": ["The plasma frequency is 0.30 eV at 5° from [011], 0.12 at 21° from the normal to the bc plane and 0.10 at 17° from [11−1], with a root mean square of 0.20.", "The resistivity times λ is 147 × 10⁻¹⁶ Ω m² at 5° from [011], 715 at 21° from the normal to the bc plane and 976 at 17° from [11−1], with a harmonic mean of 326.", "The mean plasma frequency is 0.20 eV for the majority spin and 0.00 eV for the minority spin, which add in squares. In these sums the two spins have 0.33 and 0.00 states per eV and atom. With one relaxation time, the current's spin polarisation is 100%, in favour of the majority spin.", "A plasma frequency under 0.2 eV may be mostly the k-mesh's noise.", "The remaining notes are on the crystal's structure and ground state.", "The crystal's relaxation began in space group R3 with 36 atoms in the primitive cell, and didn't keep that symmetry.", "The magnetic order is undecided, since the lowest states are too close to rank with confidence.", "The ground state's Fermi level lies less than 0.1 eV above a gap of about 0.5 eV, with 1 electron between them for every 36 atoms, and less than 0.1 eV below a gap of about 0.6 eV, with 1 hole between them for every 36 atoms.", "The crystal comes out as a metal with its U, which suits insulators: a U favours moments, and an order of charges or orbitals that would open a gap can be missed."]}, "run_times": {"this_property": ["r²SCAN+U single point with band energies, 6 runs (36 atoms, 6×6×6 k-mesh, spin-polarised): from 4.3 min (bands at 112 k-points) to 7.5 min (bands at 320 k-points) on 16 vCPUs (AMD EPYC), summing to 35 min.", "BoltzTraP2, band interpolation and Boltzmann transport, 3 runs (36 atoms, 2 bands): from 2 s (112 irreducible k-points) to 3 s (666 irreducible k-points) on 4 vCPUs (AMD EPYC), summing to 7 s.", "Together these used 9.2 vCPU-hours."]}}